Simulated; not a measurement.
{"formula": "CaRu2Sb3", "space_group": "Cmcm", "property": "electric field gradients and quadrupole couplings", "method": {"name": "r²SCAN", "program": "dft", "known_error": "In our tests on 74 crystals, 83 quadrupole couplings of various elements lay typically 10% from the measured ones, and within 25% four times in five, though small ones can be far off."}, "notes": ["The gradients are for atoms at rest. Vzz is the tensor's principal value of largest size. A coupling is the size of eQVzz/h, for the isotope's tabulated quadrupole moment Q (Stone, IAEA, INDC(NDS)-0833, 2021). A site's number counts its element's sites in the structure's order.", "Spin–orbit coupling is left out, which can move the gradients at and beside Sb. In our tests it moved some heavy elements' by next to nothing, and Bi's in Bi₂Se₃ by over half."], "caution": "Some of these results are doubtful; see the notes after them.", "structure": {"cell": {"a": 4.438, "b": 13.203, "c": 8.842}, "sites": [["Ca", "4c", 0, 0.1873, 0.25], ["Ru", "4a", 0, 0, 0], ["Ru", "4c", 0, 0.4834, 0.25], ["Sb", "4c", 0, 0.8789, 0.25], ["Sb", "8f", 0, 0.3784, 0.5203]], "relaxed_in": "r²SCAN", "starting_structure": "a calculated one from the Alexandria database"}, "values": {"sites": {"Ca": {"Vzz_1e21_V_per_m2": 0.47, "asymmetry": 0.32, "isotope": "43Ca", "quadrupole_coupling_size_MHz": 0.462, "highest_NQR_line_MHz": 0.098}, "Ru1": {"Vzz_1e21_V_per_m2": -7.58, "asymmetry": 0.18, "isotope": "101Ru", "quadrupole_coupling_size_MHz": 84.3, "highest_NQR_line_MHz": 25.1}, "Ru2": {"Vzz_1e21_V_per_m2": -4.92, "asymmetry": 0.38, "isotope": "101Ru", "quadrupole_coupling_size_MHz": 54.7, "highest_NQR_line_MHz": 16.0}, "Sb1": {"Vzz_1e21_V_per_m2": -26.7, "asymmetry": 0.79, "Vzz_axis": "along b", "isotope": "121Sb", "quadrupole_coupling_size_MHz": 351, "highest_NQR_line_MHz": 96.2}, "Sb2": {"Vzz_1e21_V_per_m2": 10.0, "asymmetry": 0.67, "Vzz_axis": "at 57° to its shortest bond (to Ru)", "isotope": "121Sb", "quadrupole_coupling_size_MHz": 131, "highest_NQR_line_MHz": 36.7}}}, "ground_state": {"method": "r²SCAN", "program": "dft", "energy_above_hull_meV_per_atom": 111, "magnetic_order": "none"}, "notes_on_the_results": {"notes": ["By Löwdin's projections, Sb1's p orbital along the axis of Vzz holds 1.28 electrons, and the two across it 0.97 each on average; Sb2's p orbital along the axis of Vzz holds 1.08 electrons, and the two across it 1.18 each on average. These counts move charge from anions to cations, so they compare only between sites with like neighbours, and to about 0.03 electron. In our tests such counts followed large changes of a gradient, but not always those of about 10%.", "At Ca, Ru1 and Ru2, a coarser mesh of k-points may change the gradient by up to a quarter, or by 0.04 × 10²¹ V/m² where it is small."]}, "run_times": {"this_property": ["r²SCAN single point with electric field gradients, 2 runs (12 atoms): 12 s (400 k-points) and 18 s (750 k-points) on 16 vCPUs (AMD EPYC).", "r²SCAN single point (12 atoms, 400 k-points): 18 s on 16 vCPUs (AMD EPYC).", "Together these used 13 vCPU-minutes."]}}